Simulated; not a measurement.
{"formula": "ScFeCo2", "space_group": "R-3m", "property": "magnetic moments under pressure", "method": {"name": "r²SCAN, from cells of slightly less and more volume with the shape and atoms relaxed, at 0 K", "program": "dft", "known_error": "In our tests of r²SCAN on three strongly magnetic metals, the net moment's fall with pressure was within 12% of the measured one in two of them, but three times too small in YFe₂, and in 29 crystals whose d ln m/d ln V was 1 or more, another meta-GGA found no magnetic order in half, and typically differed by a factor of two in the rest."}, "notes": ["The remaining notes are on the crystal's structure and ground state.", "r²SCAN puts the magnetic metals Cr, Fe and Co too low in energy beside many of their compounds, so one that has been made can seem unstable, most of all where that element is among its competing phases.", "r²SCAN can give a metal moments that are too large, or that the real one lacks, and can choose the wrong order."], "values": {"log_moment_slope_with_log_volume": 0.75, "hydrostatic_bulk_modulus_GPa": 147}, "structure": {"cell": {"a": 4.93, "c": 23.241}, "sites": [["Sc", "3a", 0, 0, 0], ["Sc", "6c", 0, 0, 0.1425], ["Fe", "3b", 0, 0, 0.5], ["Fe", "6c", 0, 0, 0.3344], ["Co", "18h", 0.1642, 0.8358, 0.2499]], "relaxed_in": "r²SCAN", "starting_structure": "a calculated one from the Alexandria database"}, "ground_state": {"method": "r²SCAN", "program": "dft", "energy_above_hull_meV_per_atom": 41, "magnetic_order": "ferromagnetic"}, "notes_on_the_results": {"notes": ["With 2% less and more volume (steps of 0.02 in ln V), and the shape and atoms relaxed, in the same magnetic order, the pressure changes by +3.08 and −2.82 GPa, which is a bulk modulus of 147 GPa. Each 1% of volume changes a by 0.36% and c by 0.28%.", "The integral of the spin density's size, which is 1.85 μB per atom, changes by −1.50% when squeezed and by +1.48% when stretched, so d ln m/d ln V is 0.75. The net moment changes by −0.033 and +0.033 μB per formula unit."]}, "run_times": {"this_property": ["r²SCAN relaxation in a fixed cell, 5 runs (12 atoms, 500 k-points, spin-polarised): from 15 s to 54 s (both of those: 3 steps) on 16 vCPUs, summing to 2.4 min."]}}